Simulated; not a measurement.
{"material": "amorphous Ta₉₂Ti₈ oxide", "family": "optical oxide films and glasses", "design": {"base": "Ta", "second": "Ti", "second_percent": 8, "third": null, "third_percent": 0, "fourth": null, "fourth_percent": 0}, "nominal_atomic_percent": {"O": 71.1, "Ta": 26.59, "Ti": 2.31}, "method": "One cell of this glass, which learned potentials quenched from the melt and DFT then relaxed. One cell's values scatter about the glass's. Springs kept the hot anions from pairing. So fast a quench leaves more disorder than a real glass has, and the composition may really crystallise or unmix. VASP then calculated the cells in r²SCAN+rVV10 at one k-point, without spin. A cell counts as relaxed if no force is over 0.15 eV/Å. A learned potential proposes how the ions follow a strain or a field, and directions in which it slides are pinned. That can leave one cell's modulus a fifth too high. The moduli are Voigt's averages, an upper bound. Neighbours are counted within 1.32 times the cation's usual distance to its three nearest anions, and their means are over the cations. The mean bond length averages each kind of bond's median. The formation energy is from the elements' crystals and molecules, whose runs had their own cutoff and k-meshes, with no correction. The electrons' responses are plain r²SCAN's. The spectrum is of independent electrons on a finer mesh, with the empty bands raised by HSE06's shift. Tauc's line is fitted where α is 30,000 to 200,000 per cm, and no gap is given where it ends well below the cells' lowest transitions. The index is at 633 nm, from ε∞ in a finite field, with that spectrum's dispersion.", "check_against_measurements": {"summary": "Against measurements on dense films and bulk glasses of oxides and oxynitrides, this method's mean error, and its root-mean-square error in a change, were: density 1% low and 5% (45 cases); Young's modulus 18% low and 21% (29 cases); index 1% high and 3% (34 cases); dielectric constant κ 3% low and 37% (76 cases); Tauc gap 13% low and 23% (31 cases, and 1 with no value). Over amorphous materials of all sorts, they were 1% high and 2% for 50 bond lengths, and 1% high and 13% for 53 coordination numbers. No formation energy or thermal conductivity was compared.", "properties": {"density": {"bar": "met", "least_change_taken_as_resolved": "12%"}, "Young's modulus": {"bar": "missed, with an error in a change of 21% (23% among films), against a bar of 11% and 64% for predicting no change", "least_change_taken_as_resolved": "26%"}, "refractive index": {"bar": "missed, with an error in a change of 4.1% among films, against a bar of 3.5% and 19% for predicting no change", "least_change_taken_as_resolved": "7%"}, "dielectric constant κ": {"bar": "missed, with an error in a change of 37% (45% among films), against a bar of 15% and 90% for predicting no change", "least_change_taken_as_resolved": "57%"}, "Tauc gap": {"bar": "missed, with an error in a change of 23%, against a bar of 9% and 39% for predicting no change", "least_change_taken_as_resolved": "26%"}, "mean bond length": {"bar": "missed, with an error in a change of 2.7% among films, against a bar of 2% and 22% for predicting no change", "least_change_taken_as_resolved": "4%"}, "mean coordination number": {"bar": "missed, with an error in a change of 13% (15% among films), against a bar of 10% and 69% for predicting no change", "least_change_taken_as_resolved": "17%"}}}, "atoms_in_the_cell": {"O": 69, "Ta": 26, "Ti": 2}, "density_g_per_cm3": 7.431, "youngs_modulus_gpa": 93.404, "mean_coordination": 5.679, "mean_bond_length_angstrom": 1.966, "formation_energy_ev_per_atom": -3.056, "static_dielectric_constant": 20.774, "refractive_index": 2.141, "tauc_gap_ev": 4.468, "bulk_modulus_gpa": 70.228, "shear_modulus_gpa": 36.534, "electronic_dielectric_constant": 4.391, "hse06_gap_between_levels_at_gamma_ev": 4.403, "failures": [], "structure_from_the_learned_potential": {"cubic_cell_side_angstrom": 11.1, "positions_angstrom": {"O": [[1.068, 2.928, 3.417], [4.21, 11.024, 7.088], [1.22, 8.844, 8.287], [2.673, 8.47, 0.685], [4.404, 10.713, 1.012], [2.611, 5.656, 7.077], [3.772, 9.825, 9.664], [0.505, 4.193, 1.421], [3.832, 7.945, 7.933], [8.226, 7.13, 5.846], [5.851, 9.001, 5.569], [9.978, 1.308, 9.486], [4.669, 1.549, 4.391], [8.296, 5.367, 2.275], [0.796, 6.213, 4.824], [7.981, 7.676, 0.695], [0.007, 6.153, 7.469], [7.691, 6.292, 9.692], [11.087, 7.191, 10.827], [2.577, 4.581, 4.693], [0.114, 9.349, 5.397], [0.909, 6.729, 2.314], [5.677, 5.256, 1.21], [9.655, 4.054, 8.664], [8.745, 2.255, 6.979], [0.243, 3.464, 6.244], [4.915, 5.292, 7.707], [4.219, 10.166, 3.621], [8.405, 4.5, 5.213], [2.225, 1.321, 5.541], [5.378, 8.035, 1.705], [1.917, 6.432, 9.458], [5.688, 4.152, 5.287], [2.948, 4.759, 2.048], [8.657, 10.051, 6.78], [10.442, 1.019, 4.257], [2.555, 1.148, 2.33], [8.552, 2.605, 2.593], [4.535, 7.205, 10.371], [7.477, 1.74, 4.739], [0.165, 9.799, 0.096], [6.438, 3.441, 10.009], [9.058, 0.076, 1.559], [4.774, 2.516, 1.585], [10.34, 4.83, 3.428], [1.98, 0.258, 8.458], [6.947, 8.345, 8.253], [7.014, 6.921, 3.607], [1.098, 2.856, 8.682], [6.431, 0.493, 2.527], [8.845, 10.087, 10.27], [6.327, 9.272, 10.533], [10.921, 0.896, 6.71], [0.389, 9.237, 2.585], [4.091, 2.04, 9.194], [2.839, 9.266, 6.011], [10.523, 2.02, 1.109], [4.134, 4.559, 9.964], [1.182, 0.951, 11.014], [8.884, 4.115, 0.081], [9.562, 8.018, 8.862], [2.516, 8.007, 3.796], [8.624, 10.39, 4.24], [5.84, 2.131, 7.07], [3.661, 3.254, 6.874], [4.453, 6.761, 5.109], [2.554, 2.975, 0.142], [7.11, 4.138, 7.772], [9.878, 7.454, 3.833]], "Ta": [[4.066, 1.523, 6.121], [7.962, 8.403, 9.979], [4.121, 5.06, 5.783], [4.019, 8.687, 4.767], [0.91, 8.257, 0.975], [7.32, 3.12, 5.969], [4.446, 0.692, 2.553], [6.722, 6.75, 1.761], [3.689, 6.369, 8.947], [4.597, 9.027, 0.116], [5.242, 3.466, 8.488], [1.315, 2.285, 1.433], [0.611, 8.082, 4.032], [10.325, 2.399, 8.002], [9.611, 3.87, 1.778], [2.996, 9.725, 7.963], [0.239, 7.399, 8.898], [8.127, 0.775, 3.117], [8.679, 6.051, 4.135], [9.982, 10.734, 5.584], [4.211, 4.089, 0.823], [2.243, 1.721, 9.555], [10.12, 0.168, 11.098], [7.999, 4.521, 9.507], [1.278, 4.997, 3.16], [7.405, 8.63, 6.513]], "Ti": [[1.045, 5.202, 6.363], [0.674, 2.054, 5.075]]}}, "structure_relaxed_by_dft": {"cubic_cell_side_angstrom": 10.968, "positions_angstrom": {"O": [[1.022, 2.86, 3.308], [4.064, 10.338, 6.361], [1.029, 8.975, 8.321], [2.657, 8.349, 0.675], [4.277, 10.642, 0.942], [2.58, 5.493, 7.056], [3.558, 9.68, 9.453], [0.53, 4.16, 1.375], [3.776, 7.887, 7.553], [8.296, 6.99, 5.863], [5.889, 8.753, 5.404], [9.832, 1.357, 9.365], [4.549, 1.552, 4.395], [8.334, 5.397, 2.209], [0.94, 6.183, 4.869], [7.914, 7.735, 0.693], [10.964, 6.129, 7.501], [7.564, 6.223, 9.673], [10.878, 7.188, 10.808], [2.583, 4.415, 4.614], [10.738, 9.271, 5.501], [0.991, 6.652, 2.357], [5.652, 5.248, 1.215], [9.478, 4.048, 8.456], [8.676, 2.029, 6.779], [0.185, 3.443, 6.131], [4.929, 5.222, 7.569], [4.161, 10.032, 3.645], [8.319, 4.404, 5.131], [2.156, 1.28, 5.304], [5.336, 8.01, 1.617], [1.931, 6.562, 9.334], [5.623, 4.033, 5.223], [2.991, 4.697, 1.98], [8.341, 10.047, 6.913], [10.125, 1.049, 4.264], [2.488, 1.074, 2.281], [8.488, 2.556, 2.582], [4.59, 7.204, 10.095], [7.262, 1.683, 4.625], [0.177, 9.741, 0.259], [6.262, 3.526, 10.015], [8.909, 0.014, 1.527], [4.736, 2.474, 1.606], [10.302, 4.774, 3.475], [2.486, 0.557, 7.872], [6.707, 8.12, 8.143], [7.049, 6.927, 3.589], [1.096, 2.896, 8.554], [6.332, 0.419, 2.472], [8.746, 9.994, 10.044], [6.221, 9.345, 10.342], [10.928, 0.897, 6.691], [0.604, 9.219, 2.786], [4.236, 1.965, 9.324], [2.159, 8.854, 5.79], [10.447, 1.921, 1.069], [3.989, 4.562, 9.754], [1.266, 0.923, 10.668], [8.833, 3.99, 0.071], [9.347, 7.943, 8.67], [2.72, 7.881, 3.675], [8.388, 10.204, 4.294], [5.707, 1.915, 6.984], [3.585, 3.098, 6.941], [4.373, 6.669, 5.115], [2.564, 2.966, 0.076], [7.02, 3.888, 7.724], [9.972, 7.401, 3.87]], "Ta": [[3.926, 1.319, 6.092], [7.775, 8.342, 9.828], [4.077, 4.962, 5.717], [3.938, 8.656, 4.929], [0.928, 8.193, 1.152], [7.24, 3.044, 5.859], [4.396, 0.659, 2.559], [6.707, 6.742, 1.766], [3.677, 6.316, 8.763], [4.513, 8.972, 0.089], [5.172, 3.344, 8.344], [1.337, 2.24, 1.358], [0.868, 8.125, 4.3], [10.218, 2.399, 7.87], [9.534, 3.844, 1.806], [2.799, 9.54, 7.774], [0.163, 7.41, 8.919], [8.036, 0.694, 3.108], [8.731, 6.062, 4.137], [9.659, 10.722, 5.72], [4.256, 4.029, 0.749], [2.325, 1.774, 9.352], [9.964, 0.165, 10.945], [7.878, 4.454, 9.463], [1.346, 4.938, 3.133], [7.35, 8.471, 6.468]], "Ti": [[0.965, 5.152, 6.388], [0.594, 2.022, 4.96]]}}, "run_times": ["melt and quench on the learned potential PET-MAD-S 1.6 (with VASP's single points, to correct its pressure), 6 runs (97 to 100 atoms): 4,490 to 9,214 s each on 4 vCPUs (AMD EPYC, Intel Xeon).", "r²SCAN+rVV10 relaxation in VASP, 6 runs (97 to 100 atoms): 540 to 2,455 s each on 16 vCPUs (AMD EPYC, Intel Xeon).", "r²SCAN response to a field in VASP, 4 runs (97 to 100 atoms): 1,569 to 3,670 s each on 16 vCPUs (AMD EPYC).", "r²SCAN+rVV10 force constants in VASP, 4 runs (97 to 100 atoms): 611 to 1,099 s each on 16 vCPUs (AMD EPYC).", "r²SCAN+rVV10 elastic constants in VASP, 6 runs (97 to 100 atoms): 889 to 1,418 s each on 16 vCPUs (AMD EPYC, Intel Xeon).", "HSE06 levels in VASP, 4 runs (97 to 100 atoms): 264 to 354 s each on 16 vCPUs (AMD EPYC, Intel Xeon).", "r²SCAN optical spectrum in VASP, 4 runs (97 to 100 atoms): 375 to 970 s each on 16 vCPUs (AMD EPYC)."]}